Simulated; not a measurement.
{"formula": "Na3Ti2O2(PO4)2F", "space_group": "Fmm2", "property": "Bader charges", "method": {"name": "r²SCAN, with Bader's analysis of the density", "program": "our DFT code", "known_error": "In our tests on over 100 crystals, our DFT code's and VASP's mean charges of an element differed by 0.01 e in the median, and by about 0.3 e at most, in perchlorates, where our DFT code's match a calculation with all the electrons."}, "notes": ["Sites are numbered by element in the order of the structure's list, and are given only where an element's atoms differ by 0.05 e or more.", "A Bader charge is not an oxidation state: in a salt it's usually smaller, and in an alloy it also counts how the atoms share the space.", "Our own script averages the atoms' charges, and gives any maximum of the density on a bond between two like atoms of a non-metal or metalloid to those atoms.", "The remaining notes are on the crystal's structure and ground state.", "In a wide-gap oxide of Ti, V, Nb, Ta, Mo or W, the gap in r²SCAN is typically 0 to 15% below the measured edge of absorption, by our tests."], "structure": {"cell": {"a": 9.065, "b": 10.58, "c": 9.1}, "sites": [["Na", "4a", 0, 0, 0], ["Na", "8d", 0.2148, 0, 0.2601], ["Ti", "8c", 0, 0.1988, 0.7269], ["P", "8b", 0.25, 0.25, 0.4875], ["O", "8c", 0, 0.142, 0.2155], ["O", "16e", 0.1516, 0.1659, 0.8906], ["O", "16e", 0.1586, 0.1601, 0.5843], ["F", "4a", 0, 0, 0.7459]], "relaxed_in": "r²SCAN", "starting_structure": "a calculated one from the Materials Project"}, "values": {"mean_charges_e": {"Na": 0.9, "Ti": 2.35, "P": 3.89, "O": -1.44, "F": -0.81}, "charges_of_unlike_sites_e": {"O1": -1.1, "O2": -1.54, "O3": -1.5}, "mean_basin_volumes_Å3": {"Na": 8.8, "Ti": 7.1, "P": 2.7, "O": 15.8, "F": 12.1}}, "ground_state": {"method": "r²SCAN", "program": "our DFT code", "energy_above_hull_meV_per_atom": 5, "magnetic_order": "none"}, "run_times": {"this_property": ["Our DFT code, r²SCAN single point with Bader charges (18 atoms, 6×6×6 k-mesh): 46 s on 4 vCPUs (Intel Xeon)."]}}